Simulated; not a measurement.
{"formula": "SiOF2", "space_group": "Pbcm", "property": "lattice thermal conductivity", "of": {"temperature_K": 300}, "method": {"name": "harmonic phonons by finite displacements in r²SCAN+rVV10", "program": "Our DFT code for the forces and phonopy 4.13 for the interpolation, with our own scripts for the force constants and sums", "known_error": "In our tests of r²SCAN, 11 of 136 crystals with a measured structure had an imaginary mode, and in 7 crystals whose lowest mode was at 20i to 73i cm⁻¹, VASP's lay within 9 cm⁻¹ of it."}, "notes": ["Wavevectors q are in the reciprocal axes of the conventional cell.", "The remaining notes are on the crystal's structure and ground state.", "The gap of a halide in r²SCAN+rVV10 is typically 25 to 35% too narrow, by our tests."], "structure": {"cell": {"a": 7.021, "b": 5.553, "c": 5.321}, "sites": [["Si", "4d", 0.2318, 0.1085, 0.25], ["O", "4c", 0.2895, 0.25, 0], ["F", "4d", 0.0097, 0.0616, 0.25], ["F", "4d", 0.3325, 0.8566, 0.25]], "relaxed_in": "r²SCAN+rVV10", "starting_structure": "a calculated one from the Open Quantum Materials Database"}, "values": {"conductivity_W_per_m_K": null}, "ground_state": {"method": "r²SCAN+rVV10", "program": "our DFT code", "energy_above_hull_meV_per_atom": 11, "magnetic_order": "none"}, "notes_on_the_results": {"notes": ["No conductivity was calculated, since the Boltzmann equation needs every phonon to be real.", "There are imaginary modes at 1 of the 8 wavevectors that were calculated. The lowest calculated mode is 25i cm⁻¹ at q = (1/2, 0, 0). It has 44% of its kinetic energy on F, 34% on Si and 22% on O, and moves the atoms mostly along b. So the crystal would probably distort at 0 K, unless zero-point motion prevents it. Heat can make such a structure stable, which harmonic phonons can't show.", "The remaining notes are on the crystal's structure and ground state.", "The crystal lies 11 meV per atom above another structure of this formula, one from our own calculations in space group P2_12_12_1."]}, "run_times": {"this_property": ["Our DFT code, r²SCAN+rVV10 single point (16 atoms, 64 k-points): 20 s on 4 vCPUs (Intel Xeon).", "Our DFT code, r²SCAN+rVV10 single point, 64 runs: from 3 s (16 atoms, 64 k-points) to 21 s (32 atoms, 32 k-points) on 16 vCPUs, summing to 11 min.", "Our DFT code, r²SCAN DFPT permittivity and Born charges with their ground state (16 atoms, 48 k-points, further k-points of its own for the field's response): 15 s on 16 vCPUs (Intel Xeon).", "phonopy, phonon spectrum and thermal properties from given force constants (16 atoms): 9 s on 4 vCPUs (Intel Xeon).", "phonopy, phonon density of states from given force constants (16 atoms): 3 s on 4 vCPUs (Intel Xeon).", "Together these used 2.9 vCPU-hours."]}}